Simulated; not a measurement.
{"formula": "K2LaNpTe4", "space_group": "P2/m", "property": "orbital make-up of the electronic states", "method": {"name": "r²SCAN+rVV10, with Löwdin's projections of the states", "program": "our DFT code", "known_error": "In our tests on 61 crystals, our DFT code and VASP agreed within 0.05 eV on a centre and 1 point on a share nine times in ten, but another choice of orbitals often changes a share by 10 to 60% of itself, and typically moves a centre by 0.1 eV, or by 0.3 for an early metal's d and 0.7 for a metal's p."}, "notes": ["Our DFT code projects the states on free atoms' orbitals, made orthogonal by Löwdin's method, and our own script averages over energy, so counts and shares are approximate.", "A shell's centre is the mean energy of the middle 80% of its filled states, over all its element's atoms, and its marks are the means around their 10% and 90% points. Its count includes its share of the bonds, so a formally empty shell has one too.", "Energies are from the valence-band top, and states are counted down to −12 eV, or −17 for K 3p, La 5d, Np 6d, Te 5s and Te 5p. A shell may have gaps between its marks, so its centre is a mean and needn't be a level. Weight in a distant band can pull a mark far out, and the centre too.", "In reality the 5f states of Np are much changed by spin–orbit coupling and by correlation, which are left out, so their figures are only a rough guide.", "The shares of the highest filled and the lowest empty state are means over any states that are degenerate with them. Those within 0.3 eV can differ, since a flatter band nearby can outweigh that state.", "The rest of the states lies in shells that aren't named, such as most elements' outer s, or in no orbital, as between the atoms. Most metals' empty p shells aren't projected on, so their neighbours' counts and shares take in part of that weight.", "The d shells of La and Np are wide enough to take in part of the neighbours' states, so their weight in the filled states can be too high.", "The f shell of La is empty in the free atom, so its count is mixed in from other states, and its weight in the filled states depends much on the projection.", "These states are calculated without spin–orbit coupling, which would split Te 5p.", "The remaining notes are on the crystal's structure and ground state.", "A partly filled 5f shell has several states in r²SCAN, and a calculation can end in one that is up to 0.1 eV per atom above the lowest, with another gap and another ranking of the magnetic orders.", "The ground state's moments on neptunium are the spins alone, without the orbital moments that spin–orbit coupling brings. The real moments on neptunium, and their order, may be quite different, or they may vanish.", "Spin–orbit coupling, which is left out, splits the 5f bands of neptunium, and may change the band gap markedly.", "With moments on an open 5f shell, the gap in r²SCAN+rVV10 was typically one to two thirds of HSE06's in our tests, both without spin–orbit coupling, which may narrow them.", "r²SCAN+rVV10 can choose the wrong magnetic order, or give one to a crystal that really has none."], "caution": "The crystal's structure or ground state is in some doubt; see the notes after the results.", "structure": {"cell": {"a": 8.029, "b": 4.637, "c": 8.513, "beta": 108.33}, "sites": [["K", "1a", 0, 0, 0], ["K", "1e", 0.5, 0.5, 0], ["La", "1f", 0, 0.5, 0.5], ["Np", "1g", 0.5, 0, 0.5], ["Te", "2m", 0.2444, 0, 0.72], ["Te", "2n", 0.2654, 0.5, 0.2826]], "relaxed_in": "r²SCAN+rVV10", "starting_structure": "a calculated one from the Alexandria database"}, "values": {"filled_shells": {"K 3p": {"electrons_per_atom": 6.0, "centre_eV": -14.22, "lower_mark_eV": -14.3, "upper_mark_eV": -14.1}, "La 5d": {"electrons_per_atom": 1.8, "centre_eV": null, "lower_mark_eV": null, "upper_mark_eV": -1.7}, "La 4f": {"electrons_per_atom": 0.2, "centre_eV": -1.56, "lower_mark_eV": -3.6, "upper_mark_eV": -0.8}, "Np 6d": {"electrons_per_atom": 1.9, "centre_eV": null, "lower_mark_eV": null, "upper_mark_eV": -1.8}, "Np 5f": {"electrons_per_atom": 4.2, "centre_eV": -0.68, "lower_mark_eV": -1.6, "upper_mark_eV": -0.4}, "Te 5s": {"electrons_per_atom": 1.7, "centre_eV": -10.49, "lower_mark_eV": -10.8, "upper_mark_eV": -10.3}, "Te 5p": {"electrons_per_atom": 4.7, "centre_eV": -2.1, "lower_mark_eV": -3.1, "upper_mark_eV": -1.3}}, "shares_within_0.3_eV_of_the_valence_band_top_percent": {"Np 5f": 66, "Te 5p": 28, "Np 6d": 2, "La 5d": 2, "La 4f": 1, "the rest": 2}, "shares_within_0.3_eV_of_the_conduction_band_bottom_percent": {"Np 6d": 31, "La 5d": 31, "Np 5f": 17, "Te 5p": 6, "La 4f": 2, "the rest": 12}, "shares_of_the_highest_filled_state_percent": {"Np 5f": 58, "Te 5p": 39, "La 4f": 2, "the rest": 1}, "shares_of_the_lowest_empty_state_percent": {"Np 6d": 44, "La 5d": 36, "Te 5p": 7, "the rest": 12}, "other_spins_edge_below_the_valence_band_top_eV": 0.87, "other_spins_edge_above_the_conduction_band_bottom_eV": 0.23, "top_and_bottom_have_opposite_spins": false}, "ground_state": {"method": "r²SCAN+rVV10", "program": "our DFT code", "energy_above_hull_meV_per_atom": null, "magnetic_order": "ferromagnetic", "kind_of_order_is_decided_in_this_method": false}, "notes_on_the_results": {"notes": ["Part of La 5d lies far down, among the s bands, which pull its lower mark down to −8.9 eV, and can pull its centre too, which comes out at −2.83 eV, so neither is given as a value.", "Part of Np 6d lies far down, among the s bands, which pull its lower mark down to −10.3 eV, and can pull its centre too, which comes out at −3.17 eV, so neither is given as a value.", "The highest energy at which K 3p holds most of the states is −14.09 eV, and the next band begins 2.95 eV above that.", "The remaining notes are on the crystal's structure and ground state.", "The magnetic order is undecided, since the lowest states are too close to rank with confidence.", "The gap depends on the order: in r²SCAN+rVV10 and on the same k-points, another state, with opposed spins and no net moment, has a gap that is 0.18 eV wider.", "The f electrons can settle in several states here, and a plain start needn't reach the lowest. So after a first relaxation and search of the magnetic orders, our DFT code searched for it, on coarse settings and with no symmetry imposed. The r²SCAN+rVV10 structure and order were then found again, starting from that search's orbitals, which have less symmetry than the structure that is given, as the final ones may. A lower state may still exist, as in a larger cell. The crystal isn't compared with competing phases, since their orbitals weren't searched in that way. The ground state wasn't run with spin–orbit coupling."]}, "run_times": {"this_property": ["Our DFT code, r²SCAN+rVV10 single point with density of states (8 atoms, 112 k-points, 672-point k-mesh for the density of states, spin-polarised): 2.6 min on 16 vCPUs (Intel Xeon)."]}}